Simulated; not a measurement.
{"formula": "Sr2Au2SbAs", "space_group": "P-6m2", "property": "plasma frequency and Fermi velocity", "method": {"name": "r²SCAN+rVV10", "program": "The DFT code and BoltzTraP2 26.3.1", "known_error": "In our tests on 28 metals, its plasma frequencies missed the measured ones by 13% in the median and were mostly too high, most of all in the magnets Fe and FeSn, at 1.7 and 2.6 times the measured."}, "caution": "Some of these results are doubtful; see the notes after them.", "structure": {"cell": {"a": 4.594, "c": 8.553}, "sites": [["Sr", "2g", 0, 0, 0.2403], ["Au", "1c", "1/3", "2/3", 0], ["Au", "1f", "2/3", "1/3", 0.5], ["Sb", "1d", "1/3", "2/3", 0.5], ["As", "1e", "2/3", "1/3", 0]], "relaxed_in": "r²SCAN+rVV10", "starting_structure": "a calculated one from the Open Quantum Materials Database"}, "values": {"plasma_frequency_eV": null, "rms_fermi_velocity_1e5_m_per_s": null, "resistivity_times_mean_free_path_1e-16_ohm_m2": null}, "ground_state": {"method": "r²SCAN+rVV10", "program": "dft", "energy_above_hull_meV_per_atom": 18, "magnetic_order": "none"}, "notes_on_the_results": {"notes": ["The sums over the Fermi surface are at 300 K, without spin–orbit coupling. The plasma frequency is Drude's, unscreened. All electrons are taken to have one mean free path λ, which isn't calculated. Correlations that make electrons heavier are left out. The figures below failed a check, so they are only a guide, and aren't given as values.", "The plasma frequency is 1.72 eV in the ab plane and 0.32 along c, with a root mean square of 1.41. The root-mean-square velocity is 5.72 × 10⁵ m/s. On their own k-mesh, these sums have 0.061 states per eV and atom at the Fermi level.", "The resistivity times λ is 108 × 10⁻¹⁶ Ω m² in the ab plane and 1800 along c, with a harmonic mean of 157. A product of over 999 isn't given as a value, since it is only rough, and the k-mesh's noise can make it far too low.", "These figures aren't quite converged: between the two densest k-meshes that were used, the lowest, the middle and the highest plasma frequency differ by 0.00, 0.06 and 0.06 eV, and their root mean square by 3%.", "These figures fail our check of the slopes at some points, where the interpolated ones are about 8% too shallow."]}, "run_times": {"this_property": ["r²SCAN+rVV10 single point with band energies, 2 runs (6 atoms, 405 k-points): 18 s (bands at 56 k-points) and 24 s (bands at 120 k-points) on 4 vCPUs (AMD EPYC).", "r²SCAN+rVV10 single point with band energies, 19 runs (6 atoms, 405 k-points): from 9 s (bands at 264 k-points) to 40 s (bands at 1,932 k-points) on 16 vCPUs, summing to 7.5 min.", "BoltzTraP2, band interpolation and Boltzmann transport, 5 runs (6 atoms): from 2 s (3 bands, 56 irreducible k-points) to 28 s (4 bands, 1,848 irreducible k-points) on 4 vCPUs (AMD EPYC), summing to 43 s.", "BoltzTraP2, band interpolation and Boltzmann transport, 2 runs (6 atoms, 4 bands): 1.9 min (4,800 irreducible k-points) and 21 min (13,524 irreducible k-points) on 32 vCPUs (Intel Xeon).", "Together these used 15 vCPU-hours."]}}